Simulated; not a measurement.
{"series": "Loss of X from MoX as a radical, in the gas", "what_changes": "the ligand X", "about": "These values are gathered from the members' own records, and the series may have further members that aren't given here. A pair of members is compared in the methods that have both. The methods disagree on it if two put it in opposite orders, each by more than any stated margin, and it's otherwise too close to tell if one is within that margin. Signs are counted likewise. A percentage is null where the mean size is within the margin. Agreement between methods doesn't show that they're right.", "quantities": [{"quantity": "the reaction's enthalpy at 298 K, in kJ/mol", "methods_and_checks": ["Single points, in Gaussian bases, on PBE0-D3(BJ) structures, with shared vibrational and spin–orbit terms. CCSD(T) is in a triple-zeta basis, with MP2's correction to quadruple zeta. A member may never have been made. The check that follows covers only the members that are marked as within it. On 30 measured transition metals' bond enthalpies (nearly all to F, Cl or methyl, and none of them to Zr or Hf), ωB97M-V is off by a mean of 18 kJ/mol (4.8%), and passes the marks that were set beforehand."], "members": [{"member": "MoF (X = F)", "note": "It's within the check.", "ωB97M-V": 472.6, "PBE0-D3(BJ)": 454.0, "r²SCAN-D4": 468.5, "ωB97M(2)": 470.3, "CCSD(T)": 459.5}, {"member": "MoCl (X = Cl)", "note": "It's within the check.", "ωB97M-V": 376.4, "PBE0-D3(BJ)": 366.5, "r²SCAN-D4": 368.3, "ωB97M(2)": 371.9, "CCSD(T)": 360.3}, {"member": "MoBr (X = Br)", "note": "It's within the check.", "ωB97M-V": 311.3, "PBE0-D3(BJ)": 310.8, "r²SCAN-D4": 311.3, "ωB97M(2)": 318.5, "CCSD(T)": 309.8}, {"member": "MoI (X = I)", "note": "It's within the check.", "ωB97M-V": 246.9, "PBE0-D3(BJ)": 249.6, "r²SCAN-D4": 243.8, "ωB97M(2)": 257.8, "CCSD(T)": 249.7}], "agreement": {"margin": 4.0, "all methods": {"on_each_member's_sign": {"agree": 4, "disagree": 0}, "on_each_pair's_order": {"agree": 6, "disagree": 0}}, "PBE0-D3(BJ) against ωB97M-V": {"on_each_member's_sign": {"agree": 4, "disagree": 0}, "on_each_pair's_order": {"agree": 6, "disagree": 0}, "mean_difference": -6.58, "mean_absolute_difference_as_percent_of_the_mean_size": 2.3, "mean_absolute_difference_in_changes_between_members_as_percent_of_their_mean_size": 9.9}, "r²SCAN-D4 against ωB97M-V": {"on_each_member's_sign": {"agree": 4, "disagree": 0}, "on_each_pair's_order": {"agree": 6, "disagree": 0}, "mean_difference": -3.82, "mean_absolute_difference_as_percent_of_the_mean_size": 1.1, "mean_absolute_difference_in_changes_between_members_as_percent_of_their_mean_size": 3.4}, "ωB97M(2) against ωB97M-V": {"on_each_member's_sign": {"agree": 4, "disagree": 0}, "on_each_pair's_order": {"agree": 6, "disagree": 0}, "mean_difference": 2.82, "mean_absolute_difference_as_percent_of_the_mean_size": 1.8, "mean_absolute_difference_in_changes_between_members_as_percent_of_their_mean_size": 7.5}, "CCSD(T) against ωB97M-V": {"on_each_member's_sign": {"agree": 4, "disagree": 0}, "on_each_pair's_order": {"agree": 6, "disagree": 0}, "mean_difference": -6.98, "mean_absolute_difference_as_percent_of_the_mean_size": 2.4, "mean_absolute_difference_in_changes_between_members_as_percent_of_their_mean_size": 9.2}}}, {"quantity": "the length of the bond that breaks, in Å", "methods_and_checks": ["Relaxed in PBE0-D3(BJ), in the DFT code. On 33 measured gas-phase bond lengths, PBE0-D3(BJ) is off by a mean of 0.009 Å (0.5%), and passes the marks that were set beforehand."], "members": [{"member": "MoF (X = F)", "PBE0-D3(BJ)": 1.891}, {"member": "MoCl (X = Cl)", "PBE0-D3(BJ)": 2.288}, {"member": "MoBr (X = Br)", "PBE0-D3(BJ)": 2.434}, {"member": "MoI (X = I)", "PBE0-D3(BJ)": 2.633}]}]}